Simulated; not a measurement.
{"formula": "Sr5CaSe6", "space_group": "C2/m", "property": "dielectric response", "method": {"name": "r²SCAN perturbation theory for the field, and r²SCAN+rVV10 finite displacements for the vibrations, at 0 K", "program": "dft", "known_error": "In our tests against measurements, in r²SCAN, electronic permittivities of main-group and closed-shell compounds were typically 4% too high (65 crystals), and static ones under 20 were 4% off (85, mostly measured at room temperature)."}, "notes": ["The indices and the reflectance, at normal incidence, hold well below the gap and above the vibrations, and the polarisability is by Clausius and Mossotti's relation.", "Tensors have x along a and y in the plane of a and b, and a Born tensor is that of the atom at its site's listed position, with a row for each direction of the field. An element's sites are numbered in the structure's order.", "The listed frequencies are harmonic, at Γ and transverse, with each degenerate set given once. Stability away from Γ wasn't calculated.", "The remaining notes are on the crystal's structure and ground state.", "The gap in r²SCAN+rVV10 is typically 20 to 30% too narrow, by our tests."], "structure": {"cell": {"a": 7.581, "b": 13.13, "c": 7.579, "beta": 109.49}, "sites": [["Sr", "2a", 0, 0, 0], ["Sr", "4g", 0, 0.3324, 0], ["Sr", "4h", 0, 0.1665, 0.5], ["Ca", "2d", 0, 0.5, 0.5], ["Se", "4i", 0.256, 0, 0.7455], ["Se", "8j", 0.2449, 0.3369, 0.7457]], "relaxed_in": "r²SCAN+rVV10", "starting_structure": "a calculated one from the Alexandria database"}, "values": {"static_permittivity": 10.4, "electronic_permittivity": 4.78, "ionic_permittivity": 5.64, "refractive_index": 2.19, "principal_refractive_indices": [2.187, 2.187, 2.188], "birefringence": 0.0, "reflectance_below_the_gap": 0.139, "electronic_polarisability_Å3_per_formula_unit": 47.4, "static_permittivity_tensor": [[10.4, 0, 0], [0, 10.4, 0], [0, 0, 10.4]], "electronic_permittivity_tensor": [[4.78, 0, 0], [0, 4.78, 0], [0, 0, 4.79]], "born_charges_e": [{"site": "Sr1", "mean": 2.35, "tensor": [[2.38, 0, 0.04], [0, 2.28, 0], [0.03, 0, 2.39]]}, {"site": "Sr2", "mean": 2.35, "tensor": [[2.31, 0, -0.02], [0, 2.36, 0], [-0.01, 0, 2.38]]}, {"site": "Sr3", "mean": 2.34, "tensor": [[2.37, 0, 0], [0, 2.37, 0], [0, 0, 2.28]]}, {"site": "Ca", "mean": 2.34, "tensor": [[2.34, 0, 0], [0, 2.33, 0], [0, 0, 2.36]]}, {"site": "Se1", "mean": -2.34, "tensor": [[-2.36, 0, 0.03], [0, -2.34, 0], [0.03, 0, -2.34]]}, {"site": "Se2", "mean": -2.35, "tensor": [[-2.34, 0.01, -0.01], [0.01, -2.35, 0.02], [-0.01, 0.02, -2.35]]}], "infrared_active_frequencies_cm-1": [94, 98, 99, 106, 111, 111, 127, 129, 136, 138, 145, 149, 152, 155, 156, 171, 171, 190], "permittivity_that_each_adds": [0.0, 0.01, 0.01, 0.15, 0.07, 0.06, 0.56, 0.43, 0.1, 0.09, 1.2, 0.92, 0.98, 0.45, 0.13, 0.23, 0.19, 0.07], "other_optical_frequencies_cm-1": [93, 94, 94, 98, 113, 114, 129, 129, 130, 132, 145, 155, 155, 157, 160], "highest_polar_longitudinal_frequency_cm-1": 220}, "ground_state": {"method": "r²SCAN+rVV10", "program": "dft", "energy_above_hull_meV_per_atom": 8, "magnetic_order": "none"}, "notes_on_the_results": {"notes": ["Of the 5.64 that the ions add to the mean permittivity, 1.20 comes from the vibration at 145 cm⁻¹ (kinetic energy 45% Sr, 32% Se and 24% Ca), 0.98 from that at 152 cm⁻¹ (55% Se and 38% Sr) and 0.92 from that at 149 cm⁻¹ (68% Se and 28% Sr). The lowest vibration that adds 0.1 or more is at 106 cm⁻¹ (62% Se, 26% Sr and 12% Ca), and adds 0.15. The polar vibrations' mean frequency, weighted by what each adds and taken over inverse squares, is 143 cm⁻¹.", "The lowest optical vibration's kinetic energy is 57% Sr and 43% Se, and the highest one's 51% Ca and 48% Sr.", "The structure's symmetry forbids piezoelectricity."]}, "run_times": {"this_property": ["r²SCAN+rVV10 finite-difference Γ-point phonons with their ground state (12 atoms, 3×3×3 k-mesh): 65 s on 16 vCPUs (AMD EPYC).", "r²SCAN DFPT permittivity and Born charges with their ground state (12 atoms, 3×3×3 k-mesh, further k-points of its own for the field's response): 40 s on 16 vCPUs (AMD EPYC).", "Together these used 28 vCPU-minutes."]}}